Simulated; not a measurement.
{"formula": "BaNi4O8", "space_group": "R-3m", "property": "Raman spectrum", "method": {"name": "harmonic modes at Γ, from force constants by displacements in r²SCAN+U", "program": "The DFT code, with our own scripts for the modes and their symmetries", "known_error": "In our tests on 11 magnets with a gap, ten of them with a U, half of 62 measured Raman lines were met within 1.2%, and nine in ten within 3.8%."}, "notes": ["Only a few kinds of bond are examined in naming a mode's motion, so it may also stretch others.", "The magnetic order has less symmetry than the atoms, and the modes are averaged over its domains, so any splitting that it causes is left out.", "Scattering by magnons is left out.", "The remaining notes are on the crystal's structure and ground state.", "In our tests on oxides of divalent Mn or Ni, the gap in r²SCAN with a U was mostly too narrow, by up to 1.8 eV.", "r²SCAN+U can choose the wrong magnetic order, or give one to a crystal that really has none."], "values": {"lines_allowed_by_symmetry": 7, "strongest_line_cm-1": null, "strongest_line_percent_of_area": null, "strongest_line_efficiency_1e-9_per_cm_per_sr": null, "total_efficiency_1e-9_per_cm_per_sr": null, "lines": [{"frequency_cm-1": 410, "symmetry": "Eg", "kinetic_energy_and_motion": "O 100%"}, {"frequency_cm-1": 438, "symmetry": "A1g", "kinetic_energy_and_motion": "O 100%"}, {"frequency_cm-1": 453, "symmetry": "Eg", "kinetic_energy_and_motion": "O 100%"}, {"frequency_cm-1": 500, "symmetry": "Eg", "kinetic_energy_and_motion": "O 100%; stretches Ni–O"}, {"frequency_cm-1": 570, "symmetry": "Eg", "kinetic_energy_and_motion": "O 100%; stretches Ni–O"}, {"frequency_cm-1": 583, "symmetry": "A1g", "kinetic_energy_and_motion": "O 100%"}, {"frequency_cm-1": 590, "symmetry": "A1g", "kinetic_energy_and_motion": "O 100%"}], "optical_modes_by_where_symmetry_allows_them": {"Raman": "3A1g + 4Eg", "infrared": "6A2u + 8Eu", "neither Raman nor infrared": "2A1u + A2g"}}, "structure": {"cell": {"a": 5.674, "c": 19.099}, "sites": [["Ba", "3a", 0, 0, 0], ["Ni", "3b", 0, 0, 0.5], ["Ni", "9d", 0.5, 0, 0.5], ["O", "6c", 0, 0, 0.2168], ["O", "18h", 0.1565, 0.8435, 0.1151]], "relaxed_in": "r²SCAN+U (U = 2.4 eV on Ni)", "starting_structure": "a calculated one from the Materials Project"}, "ground_state": {"method": "r²SCAN+U", "program": "dft", "energy_above_hull_meV_per_atom": 48, "magnetic_order": "antiferromagnetic"}, "notes_on_the_results": {"notes": ["The lines' areas aren't calculated. The DFT code gives a magnet's only in a GGA, and in PBEsol without a U this one has no gap, or almost none.", "A separate calculation of its harmonic spectrum, by frozen waves, found no imaginary mode at its own wavevectors."]}, "run_times": {"this_property": ["r²SCAN+U finite-difference Γ-point phonons with their ground state (26 atoms, 120 k-points, spin-polarised): 97 min on 16 vCPUs (AMD EPYC).", "PBEsol single point (26 atoms, 30 k-points, spin-polarised): 22 s on 4 vCPUs (AMD EPYC).", "Together these used 26 vCPU-hours."]}}